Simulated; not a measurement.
{"formula": "Al(SeH)Se", "space_group": "Pm", "property": "Bader charges", "method": {"name": "r²SCAN+rVV10, with Bader's analysis of the density", "program": "our DFT code", "known_error": "In our tests on over 100 crystals, our DFT code's and VASP's mean charges of an element differed by 0.01 e in the median, and by about 0.3 e at most, in perchlorates, where our DFT code's match a calculation with all the electrons."}, "notes": ["Sites are numbered by element in the order of the structure's list, and are given only where an element's atoms differ by 0.05 e or more.", "A Bader charge is not an oxidation state: in a salt it's usually smaller, and in an alloy it also counts how the atoms share the space.", "Our own script averages the atoms' charges, and gives any maximum of the density on a bond between two like atoms of a non-metal or metalloid to those atoms.", "The remaining notes are on the crystal's structure and ground state.", "The gap in r²SCAN+rVV10 is typically 20 to 30% too narrow, by our tests."], "structure": {"cell": {"a": 5.387, "b": 6.082, "c": 5.359, "beta": 89.91}, "sites": [["Al", "2c", 0, 0.2499, 0], ["H", "1a", 0.0827, 0, 0.5503], ["H", "1b", 0.4617, 0.5, 0.0444], ["Se", "1a", 0.2715, 0, 0.7614], ["Se", "1a", 0.7739, 0, 0.2484], ["Se", "1b", 0.2642, 0.5, 0.2474], ["Se", "1b", 0.7798, 0.5, 0.7479]], "relaxed_in": "r²SCAN+rVV10", "starting_structure": "a calculated one from the Open Quantum Materials Database"}, "values": {"mean_charges_e": {"Al": 2.22, "H": 0.03, "Se": -1.13}, "charges_of_unlike_sites_e": {"Se1": -0.86, "Se2": -1.4, "Se3": -0.86, "Se4": -1.39}, "mean_basin_volumes_Å3": {"Al": 6.3, "H": 5.8, "Se": 37.8}}, "ground_state": {"method": "r²SCAN+rVV10", "program": "our DFT code", "energy_above_hull_meV_per_atom": 12, "magnetic_order": "none"}, "run_times": {"this_property": ["Our DFT code, r²SCAN+rVV10 single point with Bader charges (8 atoms, 200 k-points): 16 s on 4 vCPUs (AMD EPYC)."]}}